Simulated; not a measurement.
{"formula": "La2Pt3Al4Ge", "space_group": "P-4m2", "property": "relaxed structure and formation energy", "method": {"name": "r²SCAN", "program": "dft", "known_error": "On alloys and other crystals with few anions or none in our tests, it missed measured formation enthalpies by 0.05 eV per atom and volumes by 1.5% on average. Its competing phases and elements may have used any of our builds. Put on one zero, their energies agreed within 0.13 meV per atom in nine of ten, but about one magnetic run in fifty ended in another state."}, "notes": ["A learned potential took the relaxation's first steps, and DFT finished it. No distortion of lower symmetry was looked for, except any that an order of spins or orbitals brings, so the crystal may be unstable against one.", "The values with spin–orbit coupling rest on a further run, with no atom moved. All the others leave it out.", "The hull is built from a list of measured and predicted phases of these elements, in the same method. Most of those were relaxed by a learned potential and then loosely by DFT, which in a few left the potential's cell as it was.", "In our tests the cohesive energies of 22 transition metals missed by 0.4 eV per atom on average, and a compound carries its elements' errors in proportion.", "The states at the Fermi level are averaged over about 0.1 eV.", "A label such as Pt1 counts that element's sites, in the structure's order.", "The formation energy is relative to double hcp La, fcc Pt, fcc Al and diamond Ge.", "Our list of phases has no other structure of this formula, so none was compared."], "structure": {"cell": {"a": 4.384, "c": 10.26}, "sites": [["La", "2g", 0, 0.5, 0.2475], ["Pt", "1a", 0, 0, 0], ["Pt", "2g", 0, 0.5, 0.6264], ["Al", "1c", 0.5, 0.5, 0.5], ["Al", "1d", 0, 0, 0.5], ["Al", "2g", 0, 0.5, 0.8661], ["Ge", "1b", 0.5, 0.5, 0]], "relaxed_in": "r²SCAN", "before_relaxation": {"source": "a calculated one from the Alexandria database", "space_group": "P-4m2", "cell": {"a": 4.399, "c": 10.315}, "sites": [["La", "2g", 0, 0.5, 0.2485], ["Pt", "1a", 0, 0, 0], ["Pt", "2g", 0, 0.5, 0.6264], ["Al", "1c", 0.5, 0.5, 0.5], ["Al", "1d", 0, 0, 0.5], ["Al", "2g", 0, 0.5, 0.8655], ["Ge", "1b", 0.5, 0.5, 0]]}}, "values": {"formation_energy_eV_per_atom": -1.063, "energy_above_hull_meV_per_atom": 66, "cohesive_energy_eV_per_atom": 5.38, "band_gap_eV": 0.0, "states_at_fermi_level_per_eV_per_atom": 0.52, "unenhanced_sommerfeld_coefficient_mJ_per_K2_per_mol_of_atoms": 1.22, "density_g_per_cm3": 8.79, "volume_Å3_per_atom": 19.72, "magnetic_order": "none", "formation_energy_with_spin_orbit_eV_per_atom": -1.054, "band_gap_with_spin_orbit_eV": 0.0, "states_at_fermi_level_with_spin_orbit_per_eV_per_atom": 0.52, "dimensions_of_bonding": 3, "is_polar": false, "nearest_neighbours_Å": {"Pt–Al": 2.46, "Al–Ge": 2.59, "La–Al": 3.31}, "neighbours": {"La": "8 Al (4 at 3.31 and 4 at 3.39 Å), 6 Pt at 3.36 Å and 2 Ge at 3.36 Å", "Pt1": "4 Al at 2.59 Å, 4 Ge at 3.10 Å and 4 La at 3.36 Å [distorted cuboctahedron]", "Pt2": "5 Al (1 at 2.46 and 4 at 2.55 Å) and 4 La at 3.36 Å", "Al1 and Al2": "4 Pt at 2.55 Å, 4 Al at 3.10 Å and 4 La at 3.39 Å", "Al3": "3 Pt (1 at 2.46 and 2 at 2.59 Å), 2 Ge at 2.59 Å and 4 La at 3.31 Å", "Ge": "4 Al at 2.59 Å, 4 Pt at 3.10 Å and 4 La at 3.36 Å [distorted cuboctahedron]"}, "lowest_mixture_of_other_formulas": [{"formula": "LaPt3Al5", "space_group": "Pnma", "share_of_atoms": 0.45, "formation_energy_eV_per_atom": -1.117, "structure_is_by_analogy": true}, {"formula": "LaPtAlGe", "space_group": "Cmcm", "share_of_atoms": 0.354, "formation_energy_eV_per_atom": -1.129, "structure_is_by_analogy": true}, {"formula": "La3Pt4Al4", "space_group": "Immm", "share_of_atoms": 0.169, "formation_energy_eV_per_atom": -1.185, "structure_is_from": "Alexandria"}, {"formula": "La4Ge3", "space_group": "I-43d", "share_of_atoms": 0.027, "formation_energy_eV_per_atom": -0.974, "structure_is_by_analogy": true}], "energy_above_that_mixture_meV_per_atom": 66}, "notes_on_the_results": {"notes": ["No lower state came from starting with parallel or opposed spins."]}, "run_times": {"relaxation_and_ground_state": ["The learned potential PET-MAD, first guess at the structure, which DFT may not use (10 atoms): 13 s on 4 vCPUs (Intel Xeon).", "r²SCAN single point, 8 runs (10 atoms): from 8 s (196 k-points, light settings) to 32 s (192 k-points, spin-polarised, light settings) on 4 vCPUs, summing to 2.7 min.", "r²SCAN single point, 4 runs (20 atoms, spin-polarised, light settings): from 15 s to 20 s (both of those: 96 k-points) on 16 vCPUs (AMD EPYC), summing to 66 s.", "r²SCAN relaxation (10 atoms, 196 k-points, 7 steps): 13 s on 16 vCPUs (AMD EPYC).", "r²SCAN single point with band energies (10 atoms, 256 k-points, bands at 115 k-points): 15 s on 16 vCPUs (AMD EPYC).", "r²SCAN single point with density of states (10 atoms, 147 k-points, 1,176-point k-mesh for the density of states): 8 s on 16 vCPUs (AMD EPYC).", "r²SCAN+SOC single point with density of states (10 atoms, 147 k-points, 1,176-point k-mesh for the density of states): 31 s on 16 vCPUs (AMD EPYC).", "Together these used 47 vCPU-minutes."]}}